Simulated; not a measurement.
{"what": "Modifying a surface, as before an etch: added HF, on a rearranged form of amorphous Ta₂O₅ with OH", "coverage": "6 HF molecules in the cell, which is 4.7 per nm²", "series": "The coverage changes, through 1, 2, 4, 6 and 8 in the cell.", "method": "Plane-wave PAW DFT in our DFT code, with a smooth cutoff centred on 570 eV, a Γ-centred 2×2 mesh, a dipole correction, and Gaussian smearing of 0.02 eV, extrapolated to zero. Slabs and gases were relaxed in r²SCAN+rVV10. RPBE, rev-vdW-DF2 and HSE06 are single points on the r²SCAN+rVV10 structures and lattice, and of those only rev-vdW-DF2 has dispersion. The cell keeps the untreated lattice, so a modified layer can be strained. Energies have no zero-point, thermal or spin–orbit terms, and none is a barrier. Each slab's energy had a search for lower electronic states, spin-polarised ones included (a lighter one in HSE06). Each gas is the lowest of a few shapes, in each functional's own lowest spin, which needn't be the measured ground state.", "starting_surface": "Ta₂₄H₁₂O₆₆, over 127.0 Å². The slab was cut from a glass that the learned potential PET-MAD-S 1.6 quenched from the melt, and that r²SCAN+rVV10 relaxed to zero stress. Its lower part is held, and carries three split water molecules. That potential placed the water, and annealed the slab, and r²SCAN+rVV10 then chose among several forms. This is one patch of 1.3 nm² of one glass, whose sites differ from each other and from other patches'. All that, and any count in its name, describes the surface as it was first made. A further search with nothing added, on learned potentials and then in DFT, found a rearranged form, which is the start here. Its energy against the first, in eV a cell, is -1.00 in r²SCAN+rVV10, -0.46 in RPBE and -0.94 in rev-vdW-DF2. Back bonds broken: 5 Ta–O. New ones: 2 Ta–O. It has 2 fewer OH and 1 more H₂O. Some H has gone into the slab, down to 3.2 Å under the first form's top cation. Atoms other than H, N, O, S and halogens that lie over 1.2 Å from the first places that they best match: 1 Ta (up to 2.4 Å). A real surface needn't have this form.", "search": "Basin hopping with short anneals, on the learned potentials PET-MAD-XS and PET-MAD-S (1.6), which have no spin, tried 8,891 structures, with the added atoms on the surface, in its bonds and beneath it. From the lowest, 200 more were tried on another learned potential. The lowest from a search that began on the surface as it was first made was a start and a candidate too. The lowest structures at a neighbouring coverage (after a further search) and with other added elements were also tried here, first on a learned potential. The surface's own atoms could move, but none was added or lost. A structure didn't count if a molecule had come off (but for a hydride that hydrogen bonds hold), if two like added atoms had bonded, if one lay among the held atoms, or if it stood over 6 Å above the starting top. DFT calculated 21 of them and relaxed 15, with PET-MAD-S choosing the optimiser's steps. The lowest in this cell needn't be the real surface's form, nor one that it can reach.", "known_errors": "This surface's values haven't been checked against measurements. On elemental metals, r²SCAN+rVV10 overbound 14 measured adatoms by a mean 12% of their bonds (0.41 eV), and RPBE erred by 5%. Against nine measured enthalpies of reactions among main-group gases, the bare electronic energies were off by a mean 2% (0.16 eV) in r²SCAN+rVV10, 8% in RPBE, 5% in rev-vdW-DF2 and 2% in HSE06. Against four of tungsten's fluorides, which also lack spin–orbit coupling, r²SCAN+rVV10 overbound by a mean 7% (0.9 eV). Removal energies haven't been checked against measurements, and aren't etch rates. They can jump by several eV between coverages, with how well the hole heals. Of about 1,600 whose remaining atoms another calculation also reached, a fifth were over 10% lower with the rest in its lowest known form. RPBE's removal energies can be far below the others'. In one test each on Si, TiN and HfO₂, relaxing the slabs in RPBE at its own volume raised them by 1, 5 and 19% (up to 0.65 eV), which closed under a fifth of that difference. A second search, twice as hard and from another seed, ended over 0.05 eV a cell above or below the first in 3 of 78 plain overlayers, and in 33 of 76 rebuilt layers. Those 33 differed by a median 3% of the mean reaction energy (0.04 eV), and four by over 10%. On the same structures and one k-point, VASP differed from our DFT code by a mean 0.7% in both 173 reaction energies (0.01 eV) and 100 removal energies (0.03 eV). Lower structures can still have been missed. A rebuilt layer's shift of levels depends on the structure that its search ended in, which all the methods share. In 76 such layers a second search moved it by a mean 22% (0.24 eV) in r²SCAN+rVV10, and by up to 2 eV, with a change of sign. It moved 78 plain overlayers' shifts by a mean 4%, and seven of those by 0.05 to 0.5 eV.", "lowest_structure_in_r²SCAN+rVV10": "Back bonds broken in the cell: 4. Added atoms that lie beneath a neighbour, other than H on N, O or a halogen: 0. Atoms other than H, N, O, S and halogens that lie over 1.2 Å from the starting places that they best match: 1 Ta (up to 2.4 Å; 1 lifted by over 1.5 Å, and at most 1.7). Still whole: 0 of the 6 HF. New bonds among the surface's own atoms: 1 Ta–O. These changes count from the rearranged start. Of the back bonds of the surface as it was first made it breaks fewer (1), so some may only undo that rearrangement. New bonds to the starting surface's terminal groups aren't counted, though those can take part. Formed, and still on the surface: 4 H₂O (1 bonded to an atom of the surface).", "reaction_energies_eV (negative is downhill)": [{"reaction": "HF(g) → HF(surface, split or whole)", "mean_from_the_starting_surface": {"r²SCAN+rVV10": -1.2, "RPBE": -0.87, "rev-vdW-DF2": -1.08, "HSE06": -1.06}, "methods_on_its_sign": "they agree", "mean_from_4_to_6_in_the_cell": {"r²SCAN+rVV10": -0.93, "RPBE": -0.62, "rev-vdW-DF2": -0.82, "HSE06": -0.78}}], "taking_off_an_atom": {"about": "The energy to take one atom of the surface into the gas, alone or with ligands from within 5 Å. PET-MAD-S ranked up to 12 unlike atoms that have enough within that reach, mostly with only their own and the nearest others, and DFT relaxed what the easiest of those left behind. That had no further search, so each value is an upper bound on its reaction's energy in this cell. A lone atom was taken from a modified site. Bonds and moves are net changes, since a like atom can drop into the hole. Only these products were tried.", "from_this_surface": [{"leaves_as": "TaF₅(g)", "its_unpaired_electrons_in_r²SCAN+rVV10": 0, "energy_eV": {"r²SCAN+rVV10": 4.89, "RPBE": 2.99, "rev-vdW-DF2": 4.31, "HSE06": 4.18}, "methods_on_the_sign": "they agree", "bonds_cut": {"Ta–O": 4, "Ta–F": 3}, "net_bonds_gained_by_the_rest": {"Ta–O": 2}, "its_ligands": "It had 2 of its 5 ligands, and took 3 from other atoms.", "atoms_tried": 1, "largest_move_of_the_rest_Å": 3.14}, {"leaves_as": "H₂O(g)", "its_unpaired_electrons_in_r²SCAN+rVV10": 0, "energy_eV": {"r²SCAN+rVV10": 0.77, "RPBE": 0.28, "rev-vdW-DF2": 0.68, "HSE06": 0.55}, "methods_on_the_sign": "they agree", "its_ligands": "It had 2 of its 2 ligands already.", "atoms_tried": 12, "largest_move_of_the_rest_Å": 0.7}]}, "the_modified_layer": {"about": "All in r²SCAN+rVV10, as means over each group. For the surface's own atoms, two numbers are the values before and after the modification. Bonds are judged by distance. A back bond joins two of the starting surface's atoms, other than H and terminal groups, and counts as broken once it's 25% longer or another atom has gone into it. ICOHP (more negative for a stronger covalent bond, and not a bond energy) and the bond order ICOBI come from our DFT code's own, still provisional projection, and compare only between bonds of the same elements. Bader's charges are left out where their basins are in doubt. Löwdin's depend on the projection, and show only trends.", "added_atoms": [{"atoms": "6 F, bonded to 1 Ta", "height_over_those_Å": 1.46, "Bader_charge_e": -0.7, "Löwdin_charge_e": -0.46, "F–Ta": {"length_Å": 1.927, "range_Å": [1.87, 1.97], "ICOHP_eV": -6.09, "ICOBI": 0.69}}, {"atoms": "6 H, bonded to 1 O", "height_over_those_Å": 0.27, "Bader_charge_e": 0.63, "Löwdin_charge_e": 0.42, "H–O": {"length_Å": 0.974, "ICOHP_eV": -9.21, "ICOBI": 0.75}}], "lowest_and_highest_added_atom_over_the_starting_top_Å": [-4.34, -0.64], "mean_distance_to_the_nearest_like_added_atom_Å": {"H": 2.3, "F": 3.05}, "the_surface's_atoms": [{"atoms": "3 O, bonded to 1 H of the added atoms", "rise_Å": -0.22, "Bader_charge_e": [-1.18, -1.24], "change_of_Löwdin_charge_e": -0.04, "back_bonds_an_atom": {"before": 1.3, "kept": 1.3}, "kept_back_bonds": {"to": "Ta", "length_Å": [1.925, 2.111], "ICOHP_eV": [-7.11, -4.23], "ICOBI": [0.902, 0.492]}}, {"atoms": "1 lifted O, bonded to 1 H of the added atoms", "rise_Å": 2.66, "Bader_charge_e": [-1.22, -1.31], "change_of_Löwdin_charge_e": 0.04}, {"atoms": "1 lifted O, bonded to 2 H of the added atoms", "rise_Å": 3.37, "Bader_charge_e": [-1.2, -1.21], "change_of_Löwdin_charge_e": 0.01, "back_bonds_an_atom": {"before": 2.0, "kept": 0.0, "broken": 2.0}}, {"atoms": "2 Ta, bonded to 1 F of the added atoms", "rise_Å": 0.1, "Bader_charge_e": [3.02, 3.11], "change_of_Löwdin_charge_e": 0.08, "back_bonds_an_atom": {"before": 5.0, "kept": 4.5, "broken": 0.5}, "kept_back_bonds": {"to": "O", "length_Å": [1.941, 1.976], "ICOHP_eV": [-6.77, -6.25], "ICOBI": [0.844, 0.766]}}, {"atoms": "1 Ta, bonded to 2 F of the added atoms", "rise_Å": -0.12, "Bader_charge_e": [3.09, 3.15], "change_of_Löwdin_charge_e": 0.1, "back_bonds_an_atom": {"before": 4.0, "kept": 4.0}, "kept_back_bonds": {"to": "O", "length_Å": [1.994, 1.988], "ICOHP_eV": [-5.85, -6.11], "ICOBI": [0.702, 0.747]}}, {"atoms": "1 lifted Ta, bonded to 2 F of the added atoms", "rise_Å": 1.75, "Bader_charge_e": [3.02, 3.14], "change_of_Löwdin_charge_e": 0.15, "back_bonds_an_atom": {"before": 5.0, "kept": 3.0, "broken": 2.0, "new": {"O": 1.0}}, "kept_back_bonds": {"to": "O", "length_Å": [1.972, 1.955], "ICOHP_eV": [-6.54, -6.47], "ICOBI": [0.834, 0.809]}}], "broken_back_bonds_in_the_cell": 4, "held_by_hydrogen_bonds_alone": {"H₂O": 3}}, "levels_eV": {"about": "The edges are the highest filled and lowest empty levels on the mesh, from the vacuum over the top face. The whole slab's are often states of its untreated back, so the upper half's take only levels with a third or more of their weight above about the starting slab's middle, and can jump by 1 eV or more as a level crosses that share. They are a thin slab's, which may be surface states, and aren't the bulk's ionisation energy or electron affinity.", "edges": {"r²SCAN+rVV10": {"before": {"whole_slab": [-7.5, -3.76], "upper_half": [-7.5, -3.62]}, "after": {"whole_slab": [-8.28, -4.48], "upper_half": [-8.43, -4.48]}}, "HSE06": {"before": {"whole_slab": [-8.31, -3.5], "upper_half": [-8.31, -3.35]}, "after": {"whole_slab": [-9.12, -4.2], "upper_half": [-9.26, -4.2]}}}, "rise_of_the_vacuum_level_over_the_held_atoms'_potential": {"r²SCAN+rVV10": 0.59, "RPBE": 0.6, "rev-vdW-DF2": 0.6, "HSE06": 0.58}}, "other_structures": {"others_that_r²SCAN+rVV10_relaxed_to_within_0.01_to_0.2_eV_a_cell": 3, "some_with_other_sites_or_bonds (which needn't be the next lowest)": [{"r²SCAN+rVV10_energy_above_this_one_eV_a_cell": 0.71, "added_atoms": "5 F bonded to 1 Ta; 5 H bonded to 1 O; 1 F bonded to 1 H; 1 H bonded to 1 F and 1 O. Broken bonds of the surface's own: 0."}]}, "structure": {"about": "Relaxed in r²SCAN+rVV10, in Cartesian Å, and without its 46 deepest atoms.", "cell": [[11.128, 0.0, 0.0], [-0.443, 11.412, 0.0], [0.0, 0.0, 32.0]], "added": ["F 5.31 0.53 13.91", "F 7.23 10.83 13.57", "H 4.19 6.20 13.53", "F 7.08 4.59 13.50", "F 9.50 3.75 13.22", "H 5.52 9.21 13.16", "H 0.09 2.91 12.92", "F 3.55 7.84 12.90", "H 1.27 1.92 12.57", "H 3.08 4.95 12.38", "F 2.37 0.46 12.07", "H 4.21 2.80 10.21"], "others": ["H 5.12 4.97 13.46", "O 4.20 5.24 13.45", "H 8.75 10.61 12.90", "O 1.05 2.82 12.84", "O 0.48 9.58 12.83", "H 1.19 10.23 12.67", "H 0.85 8.72 12.60", "O 7.29 1.95 12.42", "H 10.22 10.16 12.40", "Ta 6.38 0.29 12.40", "O 5.29 9.64 12.33", "H 1.78 3.97 12.17", "O 9.36 10.61 12.13", "Ta 7.98 3.69 12.07", "O 2.30 4.75 11.77", "O 5.74 7.07 11.33", "O 4.95 0.62 11.21", "O 8.36 5.58 11.18", "Ta 4.18 8.36 11.12", "O 8.67 8.31 11.04", "O 6.35 4.08 11.00", "O 0.20 6.55 10.98", "O 2.87 9.74 10.93", "O 7.01 11.02 10.85", "O 9.25 3.04 10.71", "O 3.10 6.91 10.50", "Ta 3.29 0.15 10.37", "Ta 6.57 5.82 10.30", "Ta 8.40 10.01 10.26", "Ta 9.68 6.90 10.12", "Ta 1.72 5.76 10.01", "O 3.49 2.24 9.91", "O 0.77 3.88 9.82", "O 1.63 0.92 9.63", "O 9.75 11.12 9.63", "O 4.87 8.88 9.39", "Ta 9.95 3.51 9.04", "O 9.99 5.36 9.00", "O 7.74 6.76 8.98", "O 2.96 4.51 8.98", "O 5.37 5.56 8.85", "O 10.28 8.07 8.82", "O 1.00 9.98 8.72", "Ta 1.91 2.71 8.68", "O 3.65 11.05 8.67", "O 7.96 3.50 8.57", "O 7.75 9.36 8.55", "O -0.06 2.05 8.51", "O 1.31 6.76 8.47", "Ta 0.23 0.01 8.19", "Ta 4.34 9.57 7.66", "Ta 0.81 8.44 7.56", "Ta 4.35 4.63 7.54", "O 2.81 8.55 7.39", "Ta 7.49 7.90 7.37", "O 1.76 1.00 7.23"]}, "run_times": ["r²SCAN+rVV10 relaxation of the starting surface in our DFT code, with other functionals' single points, 2 runs (102 atoms): 768 to 1,795 s each on 16 vCPUs (AMD EPYC, AMD EPYC 9755).", "r²SCAN+rVV10 relaxations of a gas in our DFT code, with other functionals' single points, 3 runs (2 to 6 atoms): 170 to 1,851 s each on 8 vCPUs (AMD EPYC).", "relaxations with the treatment undone, on the learned potential PET-MAD-S (1.6): 46 s on 16 vCPUs (AMD EPYC 9755).", "HSE06 single points in our DFT code, from r²SCAN+rVV10's states, 2 runs (102 to 114 atoms): 68 to 155 s each on one H100.", "basin hopping on the learned potentials PET-MAD-XS and PET-MAD-S (1.6), 5 runs (114 atoms): 1,966 to 3,463 s each on 16 vCPUs (AMD EPYC, Intel Xeon).", "random changes to structures, with no calculation: 7 s on 4 vCPUs (Intel Xeon).", "relaxations with a learned potential, and not DFT, 6 runs (114 atoms): 2 to 25 s each on one shared H100.", "r²SCAN+rVV10 relaxations of a coverage's candidates in our DFT code, with other functionals' single points (114 atoms): 9,283 s on 16 vCPUs (AMD EPYC 9755).", "r²SCAN+rVV10 relaxations of the surfaces that products leave behind, in our DFT code, with other functionals' single points (108 atoms): 1,962 s on 16 vCPUs (AMD EPYC)."]}